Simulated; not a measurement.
{"formula": "K2NaCdBr5", "space_group": "Cmc2_1", "property": "effective masses", "method": {"name": "r²SCAN+rVV10 without spin–orbit coupling or phonons, as the bare bands' conductivity masses, averaged over each edge's carriers at 300 K", "program": "The DFT code and BoltzTraP2 26.3.1", "known_error": "We have no test on bands as narrow as its holes', whose masses depend strongly on the functional, and whose real carriers often hop as small polarons, while in our tests the electrons' masses of 12 semiconductors were 8% off HSE06's."}, "notes": ["A carrier's mass is the harmonic mean over directions.", "The distance to the next band is the least at one k-point, among the states within 0.1 eV of the edge.", "Coordinates of k are in the reciprocal axes of the conventional cell.", "The remaining notes are on the crystal's structure and ground state.", "The gap of a halide in r²SCAN+rVV10 is typically 25 to 35% too narrow, by our tests."], "caution": "Some of these results are doubtful; see the notes after them.", "values": {"electron_mass_mₑ": 0.42, "electron_masses_by_direction_mₑ": {"along a": 0.34, "along c": 0.4, "along b": 0.61}, "electron_density_of_states_mass_mₑ": 0.42, "effective_density_of_conduction_states_at_300_K_per_cm3": 6.9e+18, "conduction_bottom_at": "Γ", "distance_to_the_next_conduction_band_eV": 0.71, "hole_mass_mₑ": 6.7, "hole_masses_by_direction_mₑ": {"along c": 3.1, "along a": 9.4, "along b": 44}, "hole_density_of_states_mass_mₑ": 7.5, "effective_density_of_valence_states_at_300_K_per_cm3": 5.1e+20, "valence_top_at": "Γ", "distance_to_the_next_valence_band_eV": 0.0}, "structure": {"cell": {"a": 4.333, "b": 18.285, "c": 13.771}, "sites": [["K", "4a", 0, 0.1129, 0], ["K", "4a", 0, 0.1502, 0.3797], ["Na", "4a", 0, 0.2133, 0.6694], ["Cd", "4a", 0, 0.4724, 0.2442], ["Br", "4a", 0, 0.0498, 0.6367], ["Br", "4a", 0, 0.2839, 0.0304], ["Br", "4a", 0, 0.3268, 0.3128], ["Br", "4a", 0, 0.3759, 0.6905], ["Br", "4a", 0, 0.4859, 0.9244]], "relaxed_in": "r²SCAN+rVV10", "starting_structure": "a calculated one from the Alexandria database"}, "ground_state": {"method": "r²SCAN+rVV10", "program": "dft", "energy_above_hull_meV_per_atom": 26, "magnetic_order": "none"}, "notes_on_the_results": {"notes": ["With spin–orbit coupling the valence top is at a point near k = (0, 0.25, 0), so the holes' masses may differ from these."]}, "run_times": {"this_property": ["r²SCAN+rVV10 single point with band energies, 6 runs (18 atoms, 20 k-points): from 19 s (bands at 28 k-points) to 2.5 min (bands at 320 k-points) on 16 vCPUs (Intel Xeon), summing to 7.2 min.", "BoltzTraP2, band interpolation and Boltzmann transport (18 atoms, 12 bands, 384 irreducible k-points): 15 s on 4 vCPUs (Intel Xeon).", "Together these used 1.9 vCPU-hours."]}}